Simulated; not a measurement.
{"formula": "Ba2Co3N2", "space_group": "Cmce", "property": "magnetic ordering temperature, exchange couplings and magnons", "method": {"name": "r²SCAN linear response, with a classical Monte Carlo", "program": "The DFT code and UppASD 6.0.2"}, "notes": ["These values belong to the calculated collinear order, which may well not be the real one, and another order would have others.", "The spins are turned slightly, with all the electrons free to relax, and the energy is mapped on E = −Σ J e·e over pairs of unit vectors, so a positive J favours parallel spins.", "The model leaves out anisotropy, which can hold a collinear order against a small gain.", "The Curie–Weiss temperature is much rougher than an ordering temperature, and can have the wrong sign where couplings compete.", "A coupling's neighbours are the number of such pairs that an atom of its first site has, on average.", "An element's sites are numbered as they come in the structure.", "The remaining notes are on the crystal's structure and ground state.", "r²SCAN can choose the wrong magnetic order, or give one to a crystal that really has none.", "r²SCAN puts the magnetic metals Cr, Fe and Co too low in energy beside many of their compounds, so this crystal's energy above the hull may be too high."], "caution": "Some of these results are doubtful; see the notes after them.", "values": {"neel_temperature_K": null, "mean_field_temperature_K": null, "curie_weiss_temperature_K": -113, "model_keeps_the_order": false, "magnon_bandwidth_meV": null, "mean_spins_with_what_they_induce_μB": {"Co1": 1.69, "Co2": 1.3}, "chief_couplings": [{"pair": "Co1–Co2", "distance_Å": 2.65, "neighbours": 2, "spins": "parallel", "J_meV": 47.4}, {"pair": "Co1–Co2", "distance_Å": 2.65, "neighbours": 1, "spins": "opposed", "J_meV": -46.5}, {"pair": "Co1–Co2", "distance_Å": 2.65, "neighbours": 1, "spins": "parallel", "J_meV": 24.4}, {"pair": "Co1–Co2", "distance_Å": 5.71, "neighbours": 4, "spins": "75% opposed", "J_meV": -3.1}, {"pair": "Co2–Co2", "distance_Å": 3.57, "neighbours": 1, "spins": "opposed", "J_meV": -101.4}, {"pair": "Co2–Co2", "distance_Å": 3.57, "neighbours": 1, "spins": "parallel", "J_meV": -23.1}, {"pair": "Co2–Co2", "distance_Å": 3.92, "neighbours": 1, "spins": "parallel", "J_meV": 6.2}, {"pair": "Co2–Co2", "distance_Å": 3.92, "neighbours": 1, "spins": "opposed", "J_meV": -4.8}, {"pair": "Co2–Co2", "distance_Å": 5.31, "neighbours": 6, "spins": "half opposed", "J_meV": {"from": -3.6, "to": 5.0}}, {"pair": "Co1–Co1", "distance_Å": 5.12, "neighbours": 2, "spins": "parallel", "J_meV": 2.5}, {"pair": "Co1–Co1", "distance_Å": 5.12, "neighbours": 2, "spins": "opposed", "J_meV": -1.1}]}, "structure": {"cell": {"a": 7.148, "b": 10.497, "c": 7.323}, "sites": [["Ba", "8f", 0, 0.1703, 0.4115], ["Co", "4a", 0, 0, 0], ["Co", "8e", 0.25, 0.4337, 0.25], ["N", "8f", 0, 0.0693, 0.764]], "relaxed_in": "r²SCAN", "starting_structure": "a guess, made by putting other elements into another crystal's structure, and relaxing or resizing it with learned potentials"}, "ground_state": {"method": "r²SCAN", "program": "dft", "energy_above_hull_meV_per_atom": 89, "magnetic_order": "antiferromagnetic"}, "notes_on_the_results": {"notes": ["With all its spins parallel, the crystal lies 87 meV per spin above this order in r²SCAN, which is far more than in the model. So its spins don't follow the model, and none of these values can be relied on.", "In this calculation it is an insulator, with a gap of 0.15 eV. That is judged on a k-mesh, between whose points so narrow a gap may close. The moment on N (0.17 μB) counts as induced, and not as a spin. Induced moments are by Hirshfeld's partitioning.", "All of one atom's couplings add up to: Co1 +183, Co2 +187 meV. In such a sum each counts as positive where it favours this order. The model fades them out between 7 and 14 Å, and each sum is of the faded ones, though the chief couplings are given whole. Pairs that the crystal's symmetry relates have different couplings in this order, which no Heisenberg model on a rigid lattice would give. One cause may be that the order strains the cell, so that the pairs' lengths differ from those listed by up to 0.18 Å. The couplings are therefore averaged for all but the magnons, and then add up to: Co1 +48.5, Co2 +31.3 meV. In the model, parallel spins lie 42 meV per spin above this order, with the structure held.", "Cooled in UppASD, the model ends in a spiral or canted state, 28 meV per spin below this order. That gain is 59.8% of the cooled state's energy. In that state the Co1–Co2 pairs at 2.65 Å that are parallel in this order have a mean cosine of +0.19, and the Co2–Co2 pairs at 3.57 Å that are parallel in this order have a mean cosine of −0.93.", "In a classical Monte Carlo (UppASD) the cooled state orders at 122 K, against 493 K in mean field. Since that state isn't the collinear order that was calculated, neither of its temperatures is given as a value. Couplings from small turns may not hold so far from the calculated order, so they suggest only that turning some spins would lower it.", "The response is on a k-mesh of 64 points, with a smearing of 0.05 eV. The DFT code warned that this smearing is too wide for a gap on that mesh, so the couplings may be far from those at 0 K.", "With the same couplings, quantum spins that all had one S would have mean-field and Curie–Weiss temperatures (S + 1)/S times as large as these classical ones. But the model's moments differ in size, and if the real spins do too, no such factor holds.", "The remaining notes are on the crystal's structure and ground state.", "In its magnetic order, a distortion strains the crystal by up to 0.9% and shifts atoms by up to 0.09 Å, which is averaged out in the structure that is given.", "Calculated moments can open a gap as narrow as this crystal's in one that is really a metal, as r²SCAN's do in TaSe₂, though a real gap may also be wider."]}, "run_times": {"this_property": ["r²SCAN single point (28 atoms, 40 k-points, spin-polarised, light settings): 20 s on 16 vCPUs (AMD EPYC).", "r²SCAN single point with exchange couplings (28 atoms, 64 k-points, spin-polarised): 6.4 min on 16 vCPUs (Intel Xeon).", "UppASD, classical Heisenberg Monte Carlo temperature scan with the model's ground state and spin waves (12 spins and 1,488 couplings per cell, supercells of some thousands of spins): 3.4 min on 2 vCPUs (AMD EPYC).", "Together these used 1.9 vCPU-hours."]}}